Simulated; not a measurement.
{"material": "amorphous Al₅₄Si₄₆ oxynitride with 14% N", "family": "amorphous high-κ oxides", "design": {"base": "Al", "second": "Si", "second_percent": 46, "third": null, "third_percent": 0, "fourth": null, "fourth_percent": 0, "nitrogen": 14}, "nominal_atomic_percent": {"Al": 20.64, "N": 8.65, "O": 53.14, "Si": 17.58}, "method": "One cell of this glass, which learned potentials quenched from the melt and DFT then relaxed. One cell's values scatter about the glass's. Springs kept the hot anions from pairing. So fast a quench leaves more disorder than a real glass has, and the composition may really crystallise or unmix. VASP then calculated the cells in r²SCAN+rVV10 at one k-point, without spin. A cell counts as relaxed if no force is over 0.15 eV/Å. A learned potential proposes how the ions follow a strain or a field, and directions in which it slides are pinned. That can leave one cell's modulus a fifth too high. The moduli are Voigt's averages, an upper bound. Neighbours are counted within 1.32 times the cation's usual distance to its three nearest anions, and their means are over the cations. The mean bond length averages each kind of bond's median. The formation energy is from the elements' crystals and molecules, whose runs had their own cutoff and k-meshes, with no correction. The electrons' responses are plain r²SCAN's. The spectrum is of independent electrons on a finer mesh, with the empty bands raised by HSE06's shift. Tauc's line is fitted where α is 30,000 to 200,000 per cm, and no gap is given where it ends well below the cells' lowest transitions. The index is at 633 nm, from ε∞ in a finite field, with that spectrum's dispersion.", "check_against_measurements": {"summary": "Against measurements on dense films and bulk glasses of oxides and oxynitrides, this method's mean error, and its root-mean-square error in a change, were: density 1% low and 5% (45 cases); Young's modulus 18% low and 21% (29 cases); index 1% high and 3% (34 cases); dielectric constant κ 3% low and 37% (76 cases); Tauc gap 13% low and 23% (31 cases, and 1 with no value). Over amorphous materials of all sorts, they were 1% high and 2% for 50 bond lengths, and 1% high and 13% for 53 coordination numbers. No formation energy or thermal conductivity was compared.", "properties": {"density": {"bar": "met", "least_change_taken_as_resolved": "12%"}, "Young's modulus": {"bar": "missed, with an error in a change of 21% (23% among films), against a bar of 11% and 64% for predicting no change", "least_change_taken_as_resolved": "26%"}, "refractive index": {"bar": "missed, with an error in a change of 4.1% among films, against a bar of 3.5% and 19% for predicting no change", "least_change_taken_as_resolved": "7%"}, "dielectric constant κ": {"bar": "missed, with an error in a change of 37% (45% among films), against a bar of 15% and 90% for predicting no change", "least_change_taken_as_resolved": "57%"}, "Tauc gap": {"bar": "missed, with an error in a change of 23%, against a bar of 9% and 39% for predicting no change", "least_change_taken_as_resolved": "26%"}, "mean bond length": {"bar": "missed, with an error in a change of 2.7% among films, against a bar of 2% and 22% for predicting no change", "least_change_taken_as_resolved": "4%"}, "mean coordination number": {"bar": "missed, with an error in a change of 13% (15% among films), against a bar of 10% and 69% for predicting no change", "least_change_taken_as_resolved": "17%"}}}, "atoms_in_the_cell": {"Al": 20, "N": 8, "O": 52, "Si": 17}, "density_g_per_cm3": 2.868, "youngs_modulus_gpa": 129.76, "mean_coordination": 4.243, "mean_bond_length_angstrom": 1.746, "formation_energy_ev_per_atom": -2.778, "bulk_modulus_gpa": 98.419, "shear_modulus_gpa": 50.677, "failures": [], "structure_from_the_learned_potential": {"cubic_cell_side_angstrom": 10.435, "positions_angstrom": {"Al": [[3.851, 4.667, 0.595], [8.085, 9.974, 5.418], [2.969, 9.671, 10.036], [7.863, 7.212, 0.547], [9.766, 6.062, 2.434], [8.931, 3.933, 0.711], [6.826, 3.1, 6.99], [2.202, 0.822, 4.124], [4.924, 9.769, 5.461], [7.465, 1.791, 9.397], [9.568, 6.095, 8.943], [5.1, 7.052, 9.349], [2.213, 1.711, 1.318], [6.201, 4.547, 9.634], [0.289, 1.395, 9.756], [9.44, 8.041, 6.523], [3.018, 4.538, 5.246], [4.807, 6.714, 5.857], [5.694, 10.128, 0.138], [0.905, 7.067, 0.414]], "N": [[0.033, 2.907, 0.347], [5.646, 2.047, 2.935], [8.618, 6.716, 7.502], [0.489, 4.645, 2.256], [5.717, 9.809, 1.996], [9.257, 5.953, 0.516], [4.31, 5.213, 9.295], [0.666, 1.993, 8.124]], "O": [[8.359, 1.224, 5.256], [7.68, 8.003, 2.106], [5.811, 2.565, 5.709], [6.844, 10.321, 9.168], [0.457, 7.337, 9.144], [2.379, 9.041, 8.529], [1.408, 4.399, 4.655], [6.735, 4.715, 7.814], [4.36, 0.451, 9.595], [9.811, 2.767, 3.715], [4.654, 8.547, 10.138], [5.911, 2.261, 8.392], [5.501, 7.384, 3.305], [1.964, 8.561, 0.765], [0.717, 8.052, 6.665], [3.856, 5.887, 1.788], [10.112, 3.192, 6.153], [7.916, 3.867, 5.397], [2.627, 3.373, 0.796], [3.371, 1.734, 7.75], [8.45, 8.407, 9.835], [1.359, 9.997, 3.173], [3.568, 0.722, 1.694], [5.301, 0.132, 6.934], [7.818, 3.449, 1.994], [2.502, 6.475, 7.808], [9.117, 0.598, 9.6], [3.762, 6.002, 4.472], [6.666, 6.167, 5.589], [6.531, 9.49, 4.506], [0.423, 7.493, 2.199], [8.986, 8.602, 4.971], [8.537, 5.771, 3.63], [2.948, 7.995, 3.092], [9.973, 4.491, 8.482], [1.681, 0.607, 0.041], [4.271, 5.147, 6.566], [6.034, 4.482, 3.789], [6.609, 1.452, 0.541], [4.209, 8.284, 5.746], [1.681, 5.511, 0.071], [1.702, 2.183, 2.983], [5.436, 3.791, 0.742], [6.529, 6.315, 10.181], [8.59, 9.546, 7.32], [7.69, 3.557, 9.916], [8.327, 2.408, 7.791], [1.842, 1.476, 5.674], [5.756, 7.116, 7.655], [3.745, 3.239, 4.386], [4.005, 0.28, 4.182], [2.364, 3.902, 7.131]], "Si": [[8.329, 9.715, 8.935], [5.316, 3.058, 4.269], [1.654, 8.627, 2.42], [6.461, 8.655, 2.95], [7.083, 6.227, 7.239], [6.445, 2.723, 1.58], [0.793, 3.533, 3.482], [1.577, 7.802, 7.962], [9.872, 3.089, 7.736], [1.107, 4.145, 0.76], [7.357, 5.115, 4.448], [1.984, 2.196, 7.111], [4.006, 6.785, 3.078], [4.765, 1.072, 8.111], [9.046, 2.645, 5.094], [4.803, 0.587, 2.718], [3.318, 5.083, 7.893]]}}, "structure_relaxed_by_dft": {"cubic_cell_side_angstrom": 10.432, "positions_angstrom": {"Al": [[3.836, 4.666, 0.588], [8.072, 9.967, 5.426], [2.964, 9.68, 10.039], [7.867, 7.207, 0.538], [9.776, 6.061, 2.429], [8.908, 3.936, 0.691], [6.827, 3.1, 6.981], [2.208, 0.831, 4.134], [4.917, 9.76, 5.462], [7.452, 1.79, 9.388], [9.568, 6.088, 8.939], [5.097, 7.05, 9.352], [2.233, 1.701, 1.331], [6.19, 4.542, 9.621], [0.277, 1.409, 9.774], [9.43, 8.039, 6.518], [3.018, 4.543, 5.248], [4.807, 6.709, 5.856], [5.69, 10.128, 0.148], [0.932, 7.07, 0.41]], "N": [[0.019, 2.934, 0.349], [5.651, 2.045, 2.937], [8.614, 6.718, 7.503], [0.54, 4.672, 2.27], [5.738, 9.801, 2.003], [9.263, 5.935, 0.508], [4.315, 5.207, 9.292], [0.654, 1.98, 8.125]], "O": [[8.357, 1.215, 5.234], [7.687, 7.98, 2.102], [5.806, 2.563, 5.709], [6.828, 10.318, 9.162], [0.462, 7.33, 9.145], [2.366, 9.06, 8.53], [1.402, 4.387, 4.692], [6.724, 4.709, 7.804], [4.352, 0.449, 9.595], [9.812, 2.781, 3.7], [4.65, 8.544, 10.142], [5.903, 2.262, 8.388], [5.514, 7.373, 3.313], [1.987, 8.559, 0.766], [0.709, 8.05, 6.662], [3.878, 5.887, 1.778], [10.108, 3.177, 6.144], [7.914, 3.863, 5.395], [2.628, 3.358, 0.789], [3.368, 1.748, 7.759], [8.456, 8.418, 9.843], [1.373, 10.002, 3.18], [3.588, 0.709, 1.685], [5.29, 0.128, 6.936], [7.812, 3.453, 1.984], [2.518, 6.495, 7.809], [9.096, 0.617, 9.596], [3.763, 5.994, 4.467], [6.664, 6.167, 5.586], [6.526, 9.482, 4.516], [0.422, 7.503, 2.184], [8.971, 8.594, 4.966], [8.541, 5.763, 3.62], [2.956, 7.988, 3.089], [9.965, 4.489, 8.465], [1.669, 0.615, 0.058], [4.259, 5.143, 6.562], [6.029, 4.485, 3.786], [6.593, 1.454, 0.533], [4.199, 8.275, 5.749], [1.712, 5.509, 0.072], [1.712, 2.185, 2.988], [5.427, 3.794, 0.736], [6.535, 6.308, 10.163], [8.577, 9.552, 7.313], [7.673, 3.556, 9.903], [8.316, 2.403, 7.782], [1.841, 1.476, 5.682], [5.746, 7.109, 7.655], [3.739, 3.238, 4.389], [4.01, 0.28, 4.184], [2.347, 3.907, 7.16]], "Si": [[8.32, 9.721, 8.934], [5.312, 3.057, 4.266], [1.66, 8.629, 2.422], [6.476, 8.644, 2.955], [7.081, 6.225, 7.238], [6.433, 2.726, 1.575], [0.805, 3.544, 3.488], [1.576, 7.812, 7.958], [9.866, 3.079, 7.727], [1.116, 4.146, 0.766], [7.357, 5.115, 4.442], [1.975, 2.199, 7.121], [4.016, 6.779, 3.075], [4.757, 1.071, 8.112], [9.044, 2.64, 5.075], [4.817, 0.576, 2.722], [3.313, 5.09, 7.9]]}}, "run_times": ["melt and quench on the learned potential PET-MAD-S 1.6 (with VASP's single points, to correct its pressure), 6 runs (97 to 102 atoms): 3,414 to 7,618 s each on 4 vCPUs (AMD EPYC, Intel Xeon).", "r²SCAN+rVV10 relaxation in VASP, 6 runs (97 to 102 atoms): 201 to 536 s each on 16 vCPUs (AMD EPYC, Intel Xeon).", "r²SCAN response to a field in VASP, 4 runs (97 to 102 atoms): 532 to 1,075 s each on 16 vCPUs (AMD EPYC, Intel Xeon).", "r²SCAN+rVV10 force constants in VASP, 4 runs (97 to 102 atoms): 427 to 621 s each on 16 vCPUs (AMD EPYC, Intel Xeon).", "r²SCAN+rVV10 elastic constants in VASP, 6 runs (97 to 102 atoms): 605 to 947 s each on 16 vCPUs (AMD EPYC, Intel Xeon).", "HSE06 levels in VASP, 4 runs (97 to 102 atoms): 84 to 169 s each on 16 vCPUs (AMD EPYC).", "r²SCAN optical spectrum in VASP, 4 runs (97 to 102 atoms): 330 to 715 s each on 16 vCPUs (AMD EPYC, Intel Xeon)."]}